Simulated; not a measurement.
{"formula": "AlPO4", "space_group": "P3_121", "property": "point defect", "of": {"defect": "interstitial O"}, "method": {"name": "HSE06 supercell at one k-point, with the atoms held where r²SCAN left them after a search in PBEsol, and corrected for its size", "program": "VASP 6.6.1, with our DFT code for the band gap and the permittivities, and pydefect 0.10.1 for the correction"}, "notes": ["Each charge's spin was chosen at a k-point that splits degenerate levels, and in PBEsol unless another came close there, so a higher one may be the true one. Only its likeliest places were calculated, so a lower one may have been missed. Only the nearest neighbours are listed, so longer bonds may be left out.", "The remaining notes are on the crystal's structure and ground state.", "The gap in r²SCAN is typically 20 to 30% too narrow, by our tests."], "caution": "Some of these results are doubtful; see the notes after them.", "structure": {"cell": {"a": 4.952, "c": 10.972}, "sites": [["Al", "3a", 0.4658, 0, "1/3"], ["P", "3b", 0.4659, 0, "5/6"], ["O", "6c", 0.1229, 0.7069, 0.2694], ["O", "6c", 0.1557, 0.7413, 0.7833]], "relaxed_in": "r²SCAN", "starting_structure": "a measured one from the Crystallography Open Database"}, "values": {"host_band_gap_eV": 7.71, "stable_charges": [1, 0, -1, -2], "transition_levels": [{"charges": "+1/0", "above_valence_band_eV": 1.34, "below_conduction_band_eV": 6.37}, {"charges": "0/-1", "above_valence_band_eV": 4.06, "below_conduction_band_eV": 3.65}, {"charges": "-1/-2", "above_valence_band_eV": 4.17, "below_conduction_band_eV": 3.54}]}, "ground_state": {"method": "r²SCAN", "program": "our DFT code", "energy_above_hull_meV_per_atom": 0, "magnetic_order": "none"}, "notes_on_the_results": {"notes": ["Charges from +2 to −2 were calculated, in a supercell of 72 atoms whose images lie 9.9 Å apart. There, at one mean-value k-point, away from Γ, VASP relaxed 16 defect structures with PBEsol, and then, with r²SCAN, the best at each charge that the defect held. A relaxation stops, often at its first step in the second functional, once it is predicted to gain under 4 meV more in the first or 8 meV in the second, and that gain is counted. One that runs out of steps may have up to 50 meV left. The size correction (after Kumagai and Oba) uses a static permittivity of 4.5.", "VASP then ran HSE06 on four of the defect's structures and on the perfect cell, with the atoms held. Those are the states that were stable in r²SCAN or might become so, and the hybrid hasn't tested any other charge. The valence-band top is the perfect cell's highest level, moved by r²SCAN's step from its k-point to the true top, and the gap of 7.7 eV is HSE06's by our DFT code.", "As the Fermi level rises through the gap, the defect's charge goes from +1 to 0, then −1, then −2. (+1/0) lies 1.34 eV above the valence-band top and 6.37 eV below the conduction-band bottom. (0/−1) lies 4.06 eV above the valence-band top and 3.65 eV below the conduction-band bottom. (−1/−2) lies 4.17 eV above the valence-band top and 3.54 eV below the conduction-band bottom.", "Counting from the valence-band top, the study from r²SCAN's energies, in the same gap, has (+1/0) at 1.32 eV; (0/−1) at 3.94 eV; (−1/−2) at 4.26 eV.", "At a charge of −2, it has 1 P at 1.67 Å and 2 Al at 1.93 Å, and one O atom has moved 1.1 Å away from it. At a charge of −1, with one unpaired electron and 93% of the atoms' spin on two O, it has 1 P at 1.63 Å and 1 Al at 1.94 Å, and one O atom has moved 1.0 Å away from it. At a charge of 0, it has 1 O at 1.52 Å and 1 Al at 1.78 Å. At a charge of +1, with one unpaired electron and 94% of the atoms' spin on two O, it has 1 O at 1.34 Å, and 2 O atoms have moved 0.6 to 0.7 Å away from it.", "At a charge of +1, HSE06 leaves a force of 1.1 eV/Å, net of any in the perfect cell, on an atom, so that state might gain up to some tenths of an eV by relaxing.", "The charge −1 is stable by only 0.06 eV, which is within this method's error, so it may not be stable at all. HSE06 often makes so wide a gap too narrow, by a few tenths of an eV or, in the widest, by over 2 eV, so levels may lie further from one edge or both than is given, and one just inside the true gap may be missed."], "on_the_method": {"known_error": "This sort of defect wasn't checked systematically, but donors' levels deeper than 0.1 eV were 0.3 eV from measured ones on average, and anion vacancies' 0.5 eV."}}, "run_times": {"this_property": ["Our DFT code, r²SCAN single point (18 atoms, 75 k-points): 11 s on 4 vCPUs (AMD EPYC).", "Our DFT code, HSE06 single point with band energies (18 atoms, 36 k-points, bands at 1 k-point): 36 s on 16 vCPUs (AMD EPYC).", "Our DFT code, r²SCAN single point with band energies (18 atoms, 108 k-points, bands at 4 k-points): 8 s on 4 vCPUs (AMD EPYC).", "Our DFT code, r²SCAN DFPT Γ-point phonons, permittivity and Born charges with their ground state (18 atoms, 75 k-points, further k-points of its own for the field's response): 34 s on 16 vCPUs (AMD EPYC).", "pydefect, finite-size charge corrections, 18 runs: 2 s each on 4 vCPUs (AMD EPYC), summing to 36 s.", "Its runs, timed or not, include those on the perfect crystal, and the semilocal search for the defect's structures."]}}